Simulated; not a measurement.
{"material": "amorphous Hf₀.₉Y₀.₁O₁.₁₉N₀.₅₁ on 4H-SiC", "family": "amorphous insulators on GaN and silicon carbide", "design": {"channel": "4H-SiC", "host": "Hf", "guest": "Y", "share": 0.1, "nitrogen": 0.3}, "what": "one periodic stack of amorphous Hf₀.₉Y₀.₁O₁.₁₉N₀.₅₁ and 4H-SiC(0001), with two interfaces", "formula": "Hf33Y4C120H24N22O51Si120", "method": "Quenched from the melt with the learned potential PET-MAD, and partly relaxed in r²SCAN with the channel's inner planes held. The barriers use this stack's line-up, HSE06 edges for the channel, and dielectric-dependent PBE0 edges for the vibrating glass. The channel is two mirrored halves, whose backs are capped with hydrogen and face each other across a gap.", "check_against_measurements": {"summary": "Barriers for holes were compared with 18 photoemission values from three groups, mostly of simple oxides on GaN. A change of insulator within one group's values was 0.63 eV off, against 1.03 eV for predicting no change, but among the metal oxides alone it was hardly better than predicting no change. Barriers for electrons failed the same check (1.6 eV off, no better than no change), and oxynitrides, the interface's own dipole and the other properties are unchecked.", "properties": {"barrier for holes": {"bar": "missed, with an error in a change of 0.63 eV, where 0.5 was allowed and predicting no change gives 1.03", "least_change_taken_as_resolved": "0.65 eV"}}, "failed": {"barrier for electrons": "an error in a change of 1.63 eV, against a bar of 0.50 and 1.60 for predicting no change"}}, "known_limit": "Against 12 measured cases on GaN and SiC, ten of this method's conduction edges were within about 0.8 eV, as often high as low. MgO's was about 3 eV too low, and that of an oxide of Al and Ti 1.5 eV too high. So a change in the barrier for electrons between insulators was no better than predicting none.", "caveats": ["By our own rule, a cell is partly crystallised if its cations' strongest Bragg peak is over half a perfect crystal's. Glassy ones have 0.15 to 0.4 of it, and some lie between.", "The hybrid's gaps of these glasses can miss those of real films by about 2 eV either way. Silica's is 9.9 eV against a measured 8.9 (Afanas'ev and Stesmans, 2000), and MgO's barriers on GaN are 2.3 eV for holes and 0.1 for electrons, against a measured 1.2 and 2.8 (Supardan and colleagues, 2019)."], "against_photoemission": "This very pair wasn't compared. In the check's HfO₂ on 4H-SiC, the insulator's conduction edge over the channel's valence edge is 0.23 eV above one group's measured value, and the barrier for holes is 0.57 eV above one group's measured value. Nitrogen moves the valence edge, and this design may miss by another amount.", "quench_ps": 13.8, "partly_crystallised": false, "strongest_bragg_peak_of_the_cations": 0.422, "barriers_ev": {"electrons": 0.015, "holes": 1.167}, "r2scan_gap_at_one_k_point_ev": 2.429, "largest_force_left_ev_angstrom": 0.09, "structure_from_learned_potential": {"lattice_angstrom": [[9.228, 5.328, 0.0], [-9.228, 5.328, 0.0], [0.0, 0.0, 43.966]], "sites_fractional": [["Si", 0.001, 0.5065, 0.6262], ["Si", 0.1755, 0.8375, 0.6243], ["Si", 0.003, 0.0023, 0.6219], ["Si", 0.1707, 0.3384, 0.6231], ["Si", 0.3348, 0.6712, 0.6244], ["Si", 0.3353, 0.1694, 0.623], ["Si", 0.5012, 0.5021, 0.6232], ["Si", 0.6689, 0.8338, 0.6248], ["Si", 0.5074, 0.0079, 0.6214], ["Si", 0.671, 0.3437, 0.6234], ["Si", 0.8356, 0.6721, 0.6238], ["Si", 0.8389, 0.1704, 0.6215], ["C", 0.1687, 0.6688, 0.6097], ["C", 0.3382, 0.0049, 0.6086], ["C", 0.1688, 0.1705, 0.6088], ["C", 0.3356, 0.5051, 0.6095], ["C", 0.5032, 0.8363, 0.6099], ["C", 0.5013, 0.3356, 0.6089], ["C", 0.6682, 0.669, 0.6093], ["C", 0.8345, 0.0004, 0.609], ["C", 0.6734, 0.1753, 0.6088], ["C", 0.8373, 0.5068, 0.6094], ["C", 0.0052, 0.8364, 0.6096], ["C", 0.0042, 0.3397, 0.6097], ["Si", 0.1666, 0.6667, 0.5666], ["Si", 0.3338, 0.0007, 0.5659], ["Si", 0.167, 0.1674, 0.5658], ["Si", 0.3334, 0.501, 0.5662], ["Si", 0.5003, 0.8332, 0.5664], ["Si", 0.5003, 0.3336, 0.566], ["Si", 0.6668, 0.667, 0.5663], ["Si", 0.8331, 0.9995, 0.5659], ["Si", 0.6678, 0.1686, 0.5658], ["Si", 0.8343, 0.5014, 0.5664], ["Si", 0.0009, 0.8333, 0.5663], ["Si", 0.001, 0.3352, 0.5663], ["C", 0.1667, 0.5, 0.5518], ["C", 0.3333, 0.8333, 0.5518], ["C", 0.1667, 1.0, 0.5518], ["C", 0.3333, 0.3333, 0.5518], ["C", 0.5, 0.6667, 0.5518], ["C", 0.5, 0.1667, 0.5518], ["C", 0.6667, 0.5, 0.5518], ["C", 0.8333, 0.8333, 0.5518], ["C", 0.6667, 1.0, 0.5518], ["C", 0.8333, 0.3333, 0.5518], ["C", 0.0, 0.6667, 0.5518], ["C", 0.0, 0.1667, 0.5518], ["Si", 0.1667, 0.5, 0.5088], ["Si", 0.3333, 0.8333, 0.5088], ["Si", 0.1667, 1.0, 0.5088], ["Si", 0.3333, 0.3333, 0.5088], ["Si", 0.5, 0.6667, 0.5088], ["Si", 0.5, 0.1667, 0.5088], ["Si", 0.6667, 0.5, 0.5088], ["Si", 0.8333, 0.8333, 0.5088], ["Si", 0.6667, 1.0, 0.5088], ["Si", 0.8333, 0.3333, 0.5088], ["Si", 0.0, 0.6667, 0.5088], ["Si", 0.0, 0.1667, 0.5088], ["C", 0.1667, 0.6667, 0.4944], ["C", 0.3333, 0.0, 0.4944], ["C", 0.1667, 0.1667, 0.4944], ["C", 0.3333, 0.5, 0.4944], ["C", 0.5, 0.8333, 0.4944], ["C", 0.5, 0.3333, 0.4944], ["C", 0.6667, 0.6667, 0.4944], ["C", 0.8333, 0.0, 0.4944], ["C", 0.6667, 0.1667, 0.4944], ["C", 0.8333, 0.5, 0.4944], ["C", 0.0, 0.8333, 0.4944], ["C", 0.0, 0.3333, 0.4944], ["Si", 0.1667, 0.6667, 0.4515], ["Si", 0.3333, 0.0, 0.4515], ["Si", 0.1667, 0.1667, 0.4515], ["Si", 0.3333, 0.5, 0.4515], ["Si", 0.5, 0.8333, 0.4515], ["Si", 0.5, 0.3333, 0.4515], ["Si", 0.6667, 0.6667, 0.4515], ["Si", 0.8333, 0.0, 0.4515], ["Si", 0.6667, 0.1667, 0.4515], ["Si", 0.8333, 0.5, 0.4515], ["Si", 0.0, 0.8333, 0.4515], ["Si", 0.0, 0.3333, 0.4515], ["C", 1.0, 0.5, 0.4373], ["C", 0.1667, 0.8333, 0.4373], ["C", 0.0, 0.0, 0.4373], ["C", 0.1667, 0.3333, 0.4373], ["C", 0.3333, 0.6667, 0.4373], ["C", 0.3333, 0.1667, 0.4373], ["C", 0.5, 0.5, 0.4373], ["C", 0.6667, 0.8333, 0.4373], ["C", 0.5, 1.0, 0.4373], ["C", 0.6667, 0.3333, 0.4373], ["C", 0.8333, 0.6667, 0.4373], ["C", 0.8333, 0.1667, 0.4373], ["Si", 1.0, 0.5, 0.3942], ["Si", 0.1667, 0.8333, 0.3942], ["Si", 0.0, 0.0, 0.3942], ["Si", 0.1667, 0.3333, 0.3942], ["Si", 0.3333, 0.6667, 0.3942], ["Si", 0.3333, 0.1667, 0.3942], ["Si", 0.5, 0.5, 0.3942], ["Si", 0.6667, 0.8333, 0.3942], ["Si", 0.5, 1.0, 0.3942], ["Si", 0.6667, 0.3333, 0.3942], ["Si", 0.8333, 0.6667, 0.3942], ["Si", 0.8333, 0.1667, 0.3942], ["C", 0.1667, 0.6667, 0.3799], ["C", 0.3333, 0.0, 0.3799], ["C", 0.1667, 0.1667, 0.3799], ["C", 0.3333, 0.5, 0.3799], ["C", 0.5, 0.8333, 0.3799], ["C", 0.5, 0.3333, 0.3799], ["C", 0.6667, 0.6667, 0.3799], ["C", 0.8333, 0.0, 0.3799], ["C", 0.6667, 0.1667, 0.3799], ["C", 0.8333, 0.5, 0.3799], ["C", 0.0, 0.8333, 0.3799], ["C", 0.0, 0.3333, 0.3799], ["H", 0.1667, 0.6667, 0.3555], ["H", 0.3333, 0.0, 0.3555], ["H", 0.1667, 0.1667, 0.3555], ["H", 0.3333, 0.5, 0.3555], ["H", 0.5, 0.8333, 0.3555], ["H", 0.5, 0.3333, 0.3555], ["H", 0.6667, 0.6667, 0.3555], ["H", 0.8333, 0.0, 0.3555], ["H", 0.6667, 0.1667, 0.3555], ["H", 0.8333, 0.5, 0.3555], ["H", 0.0, 0.8333, 0.3555], ["H", 0.0, 0.3333, 0.3555], ["Si", 0.9948, 0.4994, 0.0001], ["Si", 0.1649, 0.835, 0.9998], ["Si", 0.9985, 0.004, 0.0008], ["Si", 0.1636, 0.3346, 0.9984], ["Si", 0.3304, 0.6681, 0.0005], ["Si", 0.3282, 0.1621, 0.0004], ["Si", 0.4972, 0.5013, 0.0008], ["Si", 0.6661, 0.8358, 0.9994], ["Si", 0.4971, 0.0021, 0.9984], ["Si", 0.6568, 0.3344, 0.9982], ["Si", 0.8317, 0.6657, 0.0005], ["Si", 0.8282, 0.1705, 0.9979], ["C", 0.163, 0.6662, 0.0136], ["C", 0.3313, 0.9982, 0.0146], ["C", 0.1639, 0.169, 0.014], ["C", 0.3297, 0.5011, 0.0138], ["C", 0.4983, 0.8341, 0.0134], ["C", 0.4933, 0.3334, 0.0144], ["C", 0.6652, 0.6681, 0.014], ["C", 0.8308, 0.0036, 0.0135], ["C", 0.6628, 0.1684, 0.0132], ["C", 0.8295, 0.4991, 0.014], ["C", 0.9985, 0.8357, 0.0139], ["C", 0.9971, 0.3337, 0.0133], ["Si", 0.166, 0.6665, 0.0572], ["Si", 0.3334, 0.9998, 0.0572], ["Si", 0.1662, 0.1673, 0.0572], ["Si", 0.3324, 0.4999, 0.0572], ["Si", 0.4998, 0.8337, 0.0569], ["Si", 0.499, 0.3331, 0.0572], ["Si", 0.6664, 0.6669, 0.0572], ["Si", 0.8327, 0.001, 0.057], ["Si", 0.6661, 0.1671, 0.0564], ["Si", 0.8325, 0.4993, 0.057], ["Si", 0.0001, 0.8341, 0.0572], ["Si", 0.9991, 0.333, 0.0568], ["C", 0.1667, 0.5, 0.0715], ["C", 0.3333, 0.8333, 0.0715], ["C", 0.1667, 1.0, 0.0715], ["C", 0.3333, 0.3333, 0.0715], ["C", 0.5, 0.6667, 0.0715], ["C", 0.5, 0.1667, 0.0715], ["C", 0.6667, 0.5, 0.0715], ["C", 0.8333, 0.8333, 0.0715], ["C", 0.6667, 1.0, 0.0715], ["C", 0.8333, 0.3333, 0.0715], ["C", 0.0, 0.6667, 0.0715], ["C", 0.0, 0.1667, 0.0715], ["Si", 0.1667, 0.5, 0.1145], ["Si", 0.3333, 0.8333, 0.1145], ["Si", 0.1667, 1.0, 0.1145], ["Si", 0.3333, 0.3333, 0.1145], ["Si", 0.5, 0.6667, 0.1145], ["Si", 0.5, 0.1667, 0.1145], ["Si", 0.6667, 0.5, 0.1145], ["Si", 0.8333, 0.8333, 0.1145], ["Si", 0.6667, 1.0, 0.1145], ["Si", 0.8333, 0.3333, 0.1145], ["Si", 0.0, 0.6667, 0.1145], ["Si", 0.0, 0.1667, 0.1145], ["C", 0.1667, 0.6667, 0.1289], ["C", 0.3333, 0.0, 0.1289], ["C", 0.1667, 0.1667, 0.1289], ["C", 0.3333, 0.5, 0.1289], ["C", 0.5, 0.8333, 0.1289], ["C", 0.5, 0.3333, 0.1289], ["C", 0.6667, 0.6667, 0.1289], ["C", 0.8333, 0.0, 0.1289], ["C", 0.6667, 0.1667, 0.1289], ["C", 0.8333, 0.5, 0.1289], ["C", 0.0, 0.8333, 0.1289], ["C", 0.0, 0.3333, 0.1289], ["Si", 0.1667, 0.6667, 0.1718], ["Si", 0.3333, 0.0, 0.1718], ["Si", 0.1667, 0.1667, 0.1718], ["Si", 0.3333, 0.5, 0.1718], ["Si", 0.5, 0.8333, 0.1718], ["Si", 0.5, 0.3333, 0.1718], ["Si", 0.6667, 0.6667, 0.1718], ["Si", 0.8333, 0.0, 0.1718], ["Si", 0.6667, 0.1667, 0.1718], ["Si", 0.8333, 0.5, 0.1718], ["Si", 0.0, 0.8333, 0.1718], ["Si", 0.0, 0.3333, 0.1718], ["C", 1.0, 0.5, 0.186], ["C", 0.1667, 0.8333, 0.186], ["C", 0.0, 0.0, 0.186], ["C", 0.1667, 0.3333, 0.186], ["C", 0.3333, 0.6667, 0.186], ["C", 0.3333, 0.1667, 0.186], ["C", 0.5, 0.5, 0.186], ["C", 0.6667, 0.8333, 0.186], ["C", 0.5, 1.0, 0.186], ["C", 0.6667, 0.3333, 0.186], ["C", 0.8333, 0.6667, 0.186], ["C", 0.8333, 0.1667, 0.186], ["Si", 1.0, 0.5, 0.2291], ["Si", 0.1667, 0.8333, 0.2291], ["Si", 0.0, 0.0, 0.2291], ["Si", 0.1667, 0.3333, 0.2291], ["Si", 0.3333, 0.6667, 0.2291], ["Si", 0.3333, 0.1667, 0.2291], ["Si", 0.5, 0.5, 0.2291], ["Si", 0.6667, 0.8333, 0.2291], ["Si", 0.5, 1.0, 0.2291], ["Si", 0.6667, 0.3333, 0.2291], ["Si", 0.8333, 0.6667, 0.2291], ["Si", 0.8333, 0.1667, 0.2291], ["C", 0.1667, 0.6667, 0.2434], ["C", 0.3333, 0.0, 0.2434], ["C", 0.1667, 0.1667, 0.2434], ["C", 0.3333, 0.5, 0.2434], ["C", 0.5, 0.8333, 0.2434], ["C", 0.5, 0.3333, 0.2434], ["C", 0.6667, 0.6667, 0.2434], ["C", 0.8333, 0.0, 0.2434], ["C", 0.6667, 0.1667, 0.2434], ["C", 0.8333, 0.5, 0.2434], ["C", 0.0, 0.8333, 0.2434], ["C", 0.0, 0.3333, 0.2434], ["H", 0.1667, 0.6667, 0.2678], ["H", 0.3333, 0.0, 0.2678], ["H", 0.1667, 0.1667, 0.2678], ["H", 0.3333, 0.5, 0.2678], ["H", 0.5, 0.8333, 0.2678], ["H", 0.5, 0.3333, 0.2678], ["H", 0.6667, 0.6667, 0.2678], ["H", 0.8333, 0.0, 0.2678], ["H", 0.6667, 0.1667, 0.2678], ["H", 0.8333, 0.5, 0.2678], ["H", 0.0, 0.8333, 0.2678], ["H", 0.0, 0.3333, 0.2678], ["Hf", 0.9346, 0.383, 0.7507], ["Hf", 0.1604, 0.0356, 0.8743], ["O", 0.6768, 0.3578, 0.6607], ["O", 0.5043, 0.3249, 0.8953], ["N", 0.6723, 0.8373, 0.9594], ["N", 0.027, 0.3317, 0.7146], ["O", 0.9842, 0.54, 0.849], ["O", 0.3319, 0.6786, 0.6625], ["Y", 0.6994, 0.2043, 0.6873], ["O", 0.7585, 0.6035, 0.7763], ["N", 0.1637, 0.4899, 0.7693], ["Hf", 0.6645, 0.4956, 0.8741], ["O", 0.0265, 0.5761, 0.7252], ["Hf", 0.2825, 0.8729, 0.8158], ["N", 0.6765, 0.3355, 0.8491], ["N", 0.9813, 0.8507, 0.8983], ["Hf", 0.8564, 0.829, 0.9369], ["O", 0.3316, 0.1674, 0.8461], ["O", 0.183, 0.2242, 0.7956], ["O", 0.6795, 0.57, 0.7116], ["N", 0.1626, 0.3392, 0.9584], ["O", 0.6838, 0.1794, 0.9002], ["Hf", 0.8152, 0.8678, 0.8717], ["O", 0.6166, 0.8153, 0.8531], ["N", 0.4936, 0.0268, 0.8336], ["O", 0.0058, 0.0053, 0.6599], ["N", 0.493, 0.9902, 0.9594], ["Hf", 0.1798, 0.3204, 0.753], ["N", 0.2046, 0.8554, 0.6627], ["O", 0.4681, 0.2779, 0.7227], ["Hf", 0.8766, 0.3371, 0.8659], ["O", 0.8388, 0.6748, 0.9633], ["O", 0.0456, 0.3445, 0.8364], ["O", 0.4784, 0.8241, 0.91], ["N", 0.9776, 0.7939, 0.7144], ["O", 0.5605, 0.029, 0.7186], ["O", 0.4779, 0.486, 0.8439], ["N", 0.8348, 0.4974, 0.8982], ["Y", 0.369, 0.3102, 0.9338], ["Hf", 0.5956, 0.463, 0.753], ["Hf", 0.5053, 0.1528, 0.8718], ["O", 0.8334, 0.6816, 0.6613], ["N", 0.8283, 0.9933, 0.908], ["Hf", 0.4093, 0.6528, 0.754], ["O", 0.6745, 0.8259, 0.6622], ["Hf", 0.6608, 0.0106, 0.9319], ["O", 0.998, 0.3433, 0.9055], ["O", 0.3263, 0.6659, 0.961], ["O", 0.334, 0.5193, 0.9083], ["N", 0.2995, 0.9655, 0.7746], ["Hf", 0.001, 0.1707, 0.6887], ["Hf", 0.1536, 0.7851, 0.7466], ["O", 0.847, 0.166, 0.6592], ["Hf", 0.1335, 0.9604, 0.6895], ["Hf", 0.5103, 0.6737, 0.9349], ["O", 0.1739, 0.3372, 0.6612], ["Hf", 0.7994, 0.3585, 0.9358], ["N", 0.3, 0.7243, 0.7242], ["O", 0.9883, 0.0157, 0.8462], ["N", 0.4197, 0.468, 0.7715], ["O", 0.661, 0.6762, 0.9039], ["Hf", 0.464, 0.1073, 0.7496], ["O", 0.3237, 0.0112, 0.8985], ["O", 0.5266, 0.0207, 0.6586], ["Hf", 0.9688, 0.1513, 0.8114], ["O", 0.9936, 0.4948, 0.9612], ["Y", 0.9008, 0.7615, 0.8044], ["O", 0.1704, 0.6802, 0.9071], ["Y", 0.4039, 0.6291, 0.8635], ["O", 0.8692, 0.3924, 0.794], ["N", 0.0812, 0.7075, 0.7903], ["O", 0.2961, 0.9789, 0.7162], ["O", 0.6387, 0.0894, 0.7749], ["O", 0.4893, 0.4881, 0.66], ["Hf", 0.8703, 0.5657, 0.6955], ["N", 0.8274, 0.1768, 0.9577], ["O", 0.6174, 0.7746, 0.7341], ["O", 0.7646, 0.3683, 0.7247], ["O", 0.1649, 0.179, 0.9045], ["N", 0.7968, 0.9353, 0.7953], ["Hf", 0.3804, 0.8754, 0.6893], ["N", 0.648, 0.3468, 0.9602], ["Hf", 0.6687, 0.2437, 0.8082], ["Hf", 0.32, 0.8758, 0.9323], ["O", 0.1362, 0.8561, 0.8476], ["O", 0.3184, 0.4695, 0.7158], ["O", 0.3152, 0.1451, 0.964], ["O", 0.4725, 0.7991, 0.7872], ["O", 0.8126, 0.6857, 0.8504], ["Hf", 0.756, 0.7814, 0.6991], ["N", 0.9986, 0.5151, 0.6654], ["O", 0.1718, 0.1695, 0.7113], ["O", 0.8484, 0.9988, 0.7133], ["O", 0.787, 0.1465, 0.8337], ["N", 0.5287, 0.2828, 0.784], ["Hf", 0.616, 0.9325, 0.8183], ["O", 0.279, 0.6827, 0.8325], ["N", 0.9431, 0.192, 0.7656], ["O", 0.1678, 0.8314, 0.9625], ["Hf", 0.0133, 0.6851, 0.8821], ["Hf", 0.1597, 0.5039, 0.9331], ["Hf", 0.1657, 0.5353, 0.6953], ["O", 0.3242, 0.1704, 0.6606], ["Hf", 0.0004, 0.1698, 0.9312], ["O", 0.9926, 0.0077, 0.9619], ["Hf", 0.3734, 0.3384, 0.6903], ["Hf", 0.3922, 0.3297, 0.8111], ["O", 0.4898, 0.512, 0.9627], ["Hf", 0.7496, 0.9961, 0.7546], ["Hf", 0.093, 0.5359, 0.81]]}, "structure_after_r2scan": {"lattice_angstrom": [[9.228, 5.328, 0.0], [-9.228, 5.328, 0.0], [0.0, 0.0, 43.966]], "sites_fractional": [["Si", 0.0006, 0.5025, 0.626], ["Si", 0.1752, 0.8345, 0.6242], ["Si", 0.0027, 0.999, 0.6218], ["Si", 0.1697, 0.3357, 0.623], ["Si", 0.3342, 0.6681, 0.6239], ["Si", 0.3348, 0.1668, 0.6229], ["Si", 0.5007, 0.4992, 0.6235], ["Si", 0.668, 0.8309, 0.6248], ["Si", 0.5062, 0.0053, 0.6215], ["Si", 0.6708, 0.3412, 0.6236], ["Si", 0.835, 0.6693, 0.6237], ["Si", 0.8377, 0.1671, 0.6218], ["C", 0.1681, 0.6659, 0.6095], ["C", 0.3376, 0.0027, 0.6086], ["C", 0.1683, 0.1681, 0.6089], ["C", 0.3354, 0.5023, 0.6096], ["C", 0.5027, 0.8343, 0.6099], ["C", 0.5013, 0.3335, 0.6091], ["C", 0.6675, 0.6664, 0.6095], ["C", 0.8341, 0.998, 0.6092], ["C", 0.6726, 0.1727, 0.609], ["C", 0.8367, 0.5043, 0.6095], ["C", 0.0046, 0.8336, 0.6096], ["C", 0.003, 0.3361, 0.6096], ["Si", 0.1664, 0.6661, 0.5666], ["Si", 0.3338, 0.0004, 0.5659], ["Si", 0.1669, 0.167, 0.5659], ["Si", 0.3334, 0.5005, 0.5663], ["Si", 0.5002, 0.8328, 0.5664], ["Si", 0.5003, 0.3332, 0.5661], ["Si", 0.6666, 0.6664, 0.5664], ["Si", 0.833, 0.999, 0.566], ["Si", 0.6678, 0.1683, 0.5659], ["Si", 0.8342, 0.5009, 0.5665], ["Si", 0.0009, 0.8328, 0.5663], ["Si", 0.0008, 0.3345, 0.5664], ["C", 0.1667, 0.5, 0.5518], ["C", 0.3333, 0.8333, 0.5518], ["C", 0.1667, 1.0, 0.5518], ["C", 0.3333, 0.3333, 0.5518], ["C", 0.5, 0.6667, 0.5518], ["C", 0.5, 0.1667, 0.5518], ["C", 0.6667, 0.5, 0.5518], ["C", 0.8333, 0.8333, 0.5518], ["C", 0.6667, 1.0, 0.5518], ["C", 0.8333, 0.3333, 0.5518], ["C", 0.0, 0.6667, 0.5518], ["C", 0.0, 0.1667, 0.5518], ["Si", 0.1667, 0.5, 0.5088], ["Si", 0.3333, 0.8333, 0.5088], ["Si", 0.1667, 1.0, 0.5088], ["Si", 0.3333, 0.3333, 0.5088], ["Si", 0.5, 0.6667, 0.5088], ["Si", 0.5, 0.1667, 0.5088], ["Si", 0.6667, 0.5, 0.5088], ["Si", 0.8333, 0.8333, 0.5088], ["Si", 0.6667, 1.0, 0.5088], ["Si", 0.8333, 0.3333, 0.5088], ["Si", 0.0, 0.6667, 0.5088], ["Si", 0.0, 0.1667, 0.5088], ["C", 0.1667, 0.6667, 0.4944], ["C", 0.3333, 0.0, 0.4944], ["C", 0.1667, 0.1667, 0.4944], ["C", 0.3333, 0.5, 0.4944], ["C", 0.5, 0.8333, 0.4944], ["C", 0.5, 0.3333, 0.4944], ["C", 0.6667, 0.6667, 0.4944], ["C", 0.8333, 0.0, 0.4944], ["C", 0.6667, 0.1667, 0.4944], ["C", 0.8333, 0.5, 0.4944], ["C", 0.0, 0.8333, 0.4944], ["C", 0.0, 0.3333, 0.4944], ["Si", 0.1667, 0.6667, 0.4515], ["Si", 0.3333, 0.0, 0.4515], ["Si", 0.1667, 0.1667, 0.4515], ["Si", 0.3333, 0.5, 0.4515], ["Si", 0.5, 0.8333, 0.4515], ["Si", 0.5, 0.3333, 0.4515], ["Si", 0.6667, 0.6667, 0.4515], ["Si", 0.8333, 0.0, 0.4515], ["Si", 0.6667, 0.1667, 0.4515], ["Si", 0.8333, 0.5, 0.4515], ["Si", 0.0, 0.8333, 0.4515], ["Si", 0.0, 0.3333, 0.4515], ["C", 1.0, 0.5, 0.4373], ["C", 0.1667, 0.8333, 0.4373], ["C", 0.0, 0.0, 0.4373], ["C", 0.1667, 0.3333, 0.4373], ["C", 0.3333, 0.6667, 0.4373], ["C", 0.3333, 0.1667, 0.4373], ["C", 0.5, 0.5, 0.4373], ["C", 0.6667, 0.8333, 0.4373], ["C", 0.5, 1.0, 0.4373], ["C", 0.6667, 0.3333, 0.4373], ["C", 0.8333, 0.6667, 0.4373], ["C", 0.8333, 0.1667, 0.4373], ["Si", 1.0, 0.5, 0.3942], ["Si", 0.1667, 0.8333, 0.3942], ["Si", 0.0, 0.0, 0.3942], ["Si", 0.1667, 0.3333, 0.3942], ["Si", 0.3333, 0.6667, 0.3942], ["Si", 0.3333, 0.1667, 0.3942], ["Si", 0.5, 0.5, 0.3942], ["Si", 0.6667, 0.8333, 0.3942], ["Si", 0.5, 1.0, 0.3942], ["Si", 0.6667, 0.3333, 0.3942], ["Si", 0.8333, 0.6667, 0.3942], ["Si", 0.8333, 0.1667, 0.3942], ["C", 0.1667, 0.6667, 0.3799], ["C", 0.3333, 0.0, 0.3799], ["C", 0.1667, 0.1667, 0.3799], ["C", 0.3333, 0.5, 0.3799], ["C", 0.5, 0.8333, 0.3799], ["C", 0.5, 0.3333, 0.3799], ["C", 0.6667, 0.6667, 0.3799], ["C", 0.8333, 0.0, 0.3799], ["C", 0.6667, 0.1667, 0.3799], ["C", 0.8333, 0.5, 0.3799], ["C", 0.0, 0.8333, 0.3799], ["C", 0.0, 0.3333, 0.3799], ["H", 0.1667, 0.6667, 0.3555], ["H", 0.3333, 0.0, 0.3555], ["H", 0.1667, 0.1667, 0.3555], ["H", 0.3333, 0.5, 0.3555], ["H", 0.5, 0.8333, 0.3555], ["H", 0.5, 0.3333, 0.3555], ["H", 0.6667, 0.6667, 0.3555], ["H", 0.8333, 0.0, 0.3555], ["H", 0.6667, 0.1667, 0.3555], ["H", 0.8333, 0.5, 0.3555], ["H", 0.0, 0.8333, 0.3555], ["H", 0.0, 0.3333, 0.3555], ["Si", 0.995, 0.4965, 0.0001], ["Si", 0.1651, 0.8328, 0.0], ["Si", 0.9983, 0.0005, 0.0009], ["Si", 0.1632, 0.3313, 0.9985], ["Si", 0.3304, 0.6654, 0.0004], ["Si", 0.3283, 0.1605, 0.0005], ["Si", 0.4969, 0.4985, 0.0009], ["Si", 0.666, 0.832, 0.9994], ["Si", 0.497, 0.999, 0.9985], ["Si", 0.6579, 0.3315, 0.9986], ["Si", 0.8317, 0.663, 0.0011], ["Si", 0.8286, 0.1669, 0.998], ["C", 0.1632, 0.6641, 0.0136], ["C", 0.3314, 0.9967, 0.0147], ["C", 0.1636, 0.1661, 0.0141], ["C", 0.3297, 0.4988, 0.0138], ["C", 0.4982, 0.8315, 0.0134], ["C", 0.4938, 0.3314, 0.0145], ["C", 0.665, 0.665, 0.0142], ["C", 0.831, 0.0004, 0.0136], ["C", 0.663, 0.1657, 0.0134], ["C", 0.8302, 0.4969, 0.0142], ["C", 0.9986, 0.8333, 0.0141], ["C", 0.9971, 0.3314, 0.0135], ["Si", 0.1661, 0.666, 0.0571], ["Si", 0.3334, 0.9995, 0.0572], ["Si", 0.166, 0.1668, 0.0571], ["Si", 0.3323, 0.4994, 0.0571], ["Si", 0.4998, 0.8331, 0.0568], ["Si", 0.4991, 0.3329, 0.0572], ["Si", 0.6662, 0.6663, 0.0572], ["Si", 0.8326, 0.0004, 0.0569], ["Si", 0.666, 0.1664, 0.0564], ["Si", 0.8327, 0.4989, 0.0571], ["Si", 0.0002, 0.8337, 0.0573], ["Si", 0.9991, 0.3325, 0.0567], ["C", 0.1667, 0.5, 0.0715], ["C", 0.3333, 0.8333, 0.0715], ["C", 0.1667, 1.0, 0.0715], ["C", 0.3333, 0.3333, 0.0715], ["C", 0.5, 0.6667, 0.0715], ["C", 0.5, 0.1667, 0.0715], ["C", 0.6667, 0.5, 0.0715], ["C", 0.8333, 0.8333, 0.0715], ["C", 0.6667, 1.0, 0.0715], ["C", 0.8333, 0.3333, 0.0715], ["C", 0.0, 0.6667, 0.0715], ["C", 0.0, 0.1667, 0.0715], ["Si", 0.1667, 0.5, 0.1145], ["Si", 0.3333, 0.8333, 0.1145], ["Si", 0.1667, 1.0, 0.1145], ["Si", 0.3333, 0.3333, 0.1145], ["Si", 0.5, 0.6667, 0.1145], ["Si", 0.5, 0.1667, 0.1145], ["Si", 0.6667, 0.5, 0.1145], ["Si", 0.8333, 0.8333, 0.1145], ["Si", 0.6667, 1.0, 0.1145], ["Si", 0.8333, 0.3333, 0.1145], ["Si", 0.0, 0.6667, 0.1145], ["Si", 0.0, 0.1667, 0.1145], ["C", 0.1667, 0.6667, 0.1289], ["C", 0.3333, 0.0, 0.1289], ["C", 0.1667, 0.1667, 0.1289], ["C", 0.3333, 0.5, 0.1289], ["C", 0.5, 0.8333, 0.1289], ["C", 0.5, 0.3333, 0.1289], ["C", 0.6667, 0.6667, 0.1289], ["C", 0.8333, 0.0, 0.1289], ["C", 0.6667, 0.1667, 0.1289], ["C", 0.8333, 0.5, 0.1289], ["C", 0.0, 0.8333, 0.1289], ["C", 0.0, 0.3333, 0.1289], ["Si", 0.1667, 0.6667, 0.1718], ["Si", 0.3333, 0.0, 0.1718], ["Si", 0.1667, 0.1667, 0.1718], ["Si", 0.3333, 0.5, 0.1718], ["Si", 0.5, 0.8333, 0.1718], ["Si", 0.5, 0.3333, 0.1718], ["Si", 0.6667, 0.6667, 0.1718], ["Si", 0.8333, 0.0, 0.1718], ["Si", 0.6667, 0.1667, 0.1718], ["Si", 0.8333, 0.5, 0.1718], ["Si", 0.0, 0.8333, 0.1718], ["Si", 0.0, 0.3333, 0.1718], ["C", 1.0, 0.5, 0.186], ["C", 0.1667, 0.8333, 0.186], ["C", 0.0, 0.0, 0.186], ["C", 0.1667, 0.3333, 0.186], ["C", 0.3333, 0.6667, 0.186], ["C", 0.3333, 0.1667, 0.186], ["C", 0.5, 0.5, 0.186], ["C", 0.6667, 0.8333, 0.186], ["C", 0.5, 1.0, 0.186], ["C", 0.6667, 0.3333, 0.186], ["C", 0.8333, 0.6667, 0.186], ["C", 0.8333, 0.1667, 0.186], ["Si", 1.0, 0.5, 0.2291], ["Si", 0.1667, 0.8333, 0.2291], ["Si", 0.0, 0.0, 0.2291], ["Si", 0.1667, 0.3333, 0.2291], ["Si", 0.3333, 0.6667, 0.2291], ["Si", 0.3333, 0.1667, 0.2291], ["Si", 0.5, 0.5, 0.2291], ["Si", 0.6667, 0.8333, 0.2291], ["Si", 0.5, 1.0, 0.2291], ["Si", 0.6667, 0.3333, 0.2291], ["Si", 0.8333, 0.6667, 0.2291], ["Si", 0.8333, 0.1667, 0.2291], ["C", 0.1667, 0.6667, 0.2434], ["C", 0.3333, 0.0, 0.2434], ["C", 0.1667, 0.1667, 0.2434], ["C", 0.3333, 0.5, 0.2434], ["C", 0.5, 0.8333, 0.2434], ["C", 0.5, 0.3333, 0.2434], ["C", 0.6667, 0.6667, 0.2434], ["C", 0.8333, 0.0, 0.2434], ["C", 0.6667, 0.1667, 0.2434], ["C", 0.8333, 0.5, 0.2434], ["C", 0.0, 0.8333, 0.2434], ["C", 0.0, 0.3333, 0.2434], ["H", 0.1667, 0.6667, 0.2678], ["H", 0.3333, 0.0, 0.2678], ["H", 0.1667, 0.1667, 0.2678], ["H", 0.3333, 0.5, 0.2678], ["H", 0.5, 0.8333, 0.2678], ["H", 0.5, 0.3333, 0.2678], ["H", 0.6667, 0.6667, 0.2678], ["H", 0.8333, 0.0, 0.2678], ["H", 0.6667, 0.1667, 0.2678], ["H", 0.8333, 0.5, 0.2678], ["H", 0.0, 0.8333, 0.2678], ["H", 0.0, 0.3333, 0.2678], ["Hf", 0.9372, 0.3735, 0.7506], ["Hf", 0.1604, 0.0252, 0.8742], ["O", 0.6782, 0.3545, 0.6611], ["O", 0.5052, 0.3133, 0.8946], ["N", 0.6711, 0.8298, 0.9596], ["N", 0.0259, 0.319, 0.7149], ["O", 0.9839, 0.5258, 0.8486], ["O", 0.3311, 0.6723, 0.6621], ["Y", 0.6936, 0.1966, 0.6877], ["O", 0.7542, 0.5837, 0.7786], ["N", 0.166, 0.4765, 0.7693], ["Hf", 0.6655, 0.4804, 0.8727], ["O", 0.0265, 0.5634, 0.7248], ["Hf", 0.2819, 0.8616, 0.8159], ["N", 0.6768, 0.3197, 0.8485], ["N", 0.9822, 0.8412, 0.8984], ["Hf", 0.8592, 0.8205, 0.9369], ["O", 0.3324, 0.1507, 0.8454], ["O", 0.1831, 0.2094, 0.7959], ["O", 0.681, 0.5599, 0.7116], ["N", 0.1608, 0.3326, 0.9587], ["O", 0.6841, 0.169, 0.9002], ["Hf", 0.8127, 0.8571, 0.8719], ["O", 0.6142, 0.7988, 0.8523], ["N", 0.495, 0.0114, 0.8334], ["O", 0.0068, 0.9984, 0.6598], ["N", 0.4927, 0.9846, 0.9595], ["Hf", 0.1795, 0.304, 0.753], ["N", 0.2031, 0.8486, 0.6627], ["O", 0.4705, 0.2632, 0.7214], ["Hf", 0.8781, 0.3239, 0.8656], ["O", 0.839, 0.6691, 0.964], ["O", 0.0495, 0.3318, 0.8373], ["O", 0.4792, 0.8183, 0.9108], ["N", 0.9785, 0.7832, 0.715], ["O", 0.5588, 0.0163, 0.7181], ["O", 0.4764, 0.4688, 0.8427], ["N", 0.8353, 0.4869, 0.8978], ["Y", 0.3723, 0.3062, 0.9328], ["Hf", 0.6012, 0.4479, 0.7525], ["Hf", 0.5047, 0.1382, 0.8714], ["O", 0.8333, 0.6766, 0.6614], ["N", 0.8297, 0.9847, 0.9083], ["Hf", 0.4071, 0.6359, 0.7528], ["O", 0.6714, 0.8216, 0.6622], ["Hf", 0.662, 0.0045, 0.9321], ["O", 0.9978, 0.335, 0.9061], ["O", 0.3245, 0.6604, 0.961], ["O", 0.3344, 0.5107, 0.9085], ["N", 0.2974, 0.9506, 0.7743], ["Hf", 0.9992, 0.1618, 0.6878], ["Hf", 0.1516, 0.7721, 0.7459], ["O", 0.8443, 0.1617, 0.6596], ["Hf", 0.1332, 0.9529, 0.6897], ["Hf", 0.5131, 0.6677, 0.9343], ["O", 0.1711, 0.3341, 0.6614], ["Hf", 0.7985, 0.3499, 0.9356], ["N", 0.2996, 0.7119, 0.7237], ["O", 0.9878, 0.0038, 0.8464], ["N", 0.4192, 0.4468, 0.77], ["O", 0.663, 0.6684, 0.9042], ["Hf", 0.462, 0.0913, 0.7492], ["O", 0.3235, 0.0008, 0.8984], ["O", 0.5229, 0.0164, 0.6587], ["Hf", 0.9708, 0.139, 0.8117], ["O", 0.9929, 0.4877, 0.9613], ["Y", 0.9014, 0.7504, 0.8047], ["O", 0.1677, 0.6714, 0.9074], ["Y", 0.4023, 0.6106, 0.8624], ["O", 0.872, 0.3749, 0.7944], ["N", 0.0826, 0.6942, 0.79], ["O", 0.2935, 0.9652, 0.7162], ["O", 0.6375, 0.0682, 0.7749], ["O", 0.4895, 0.4845, 0.6603], ["Hf", 0.8718, 0.5575, 0.6951], ["N", 0.8272, 0.1693, 0.9579], ["O", 0.6179, 0.7628, 0.7339], ["O", 0.7643, 0.3603, 0.7257], ["O", 0.1666, 0.1696, 0.9045], ["N", 0.7996, 0.9204, 0.7952], ["Hf", 0.3794, 0.8645, 0.6886], ["N", 0.6495, 0.3395, 0.9604], ["Hf", 0.6701, 0.2265, 0.8076], ["Hf", 0.3191, 0.8669, 0.9326], ["O", 0.1341, 0.844, 0.8472], ["O", 0.3173, 0.4594, 0.7155], ["O", 0.3165, 0.1449, 0.9641], ["O", 0.4684, 0.7753, 0.7875], ["O", 0.8154, 0.6752, 0.8509], ["Hf", 0.7535, 0.7705, 0.6982], ["N", 0.9982, 0.5066, 0.6652], ["O", 0.1724, 0.1614, 0.7108], ["O", 0.8539, 0.9867, 0.7129], ["O", 0.7881, 0.1309, 0.8337], ["N", 0.5296, 0.2649, 0.7833], ["Hf", 0.6139, 0.9148, 0.8172], ["O", 0.2777, 0.6713, 0.8332], ["N", 0.9452, 0.1794, 0.766], ["O", 0.1683, 0.8284, 0.9627], ["Hf", 0.0118, 0.6741, 0.8813], ["Hf", 0.1592, 0.4981, 0.9331], ["Hf", 0.1645, 0.5222, 0.6943], ["O", 0.3238, 0.1654, 0.6605], ["Hf", 0.0036, 0.1625, 0.931], ["O", 0.9915, 0.0005, 0.9622], ["Hf", 0.3767, 0.3314, 0.6904], ["Hf", 0.3934, 0.3135, 0.8098], ["O", 0.4891, 0.5065, 0.9629], ["Hf", 0.7567, 0.9843, 0.7544], ["Hf", 0.0952, 0.5239, 0.8099]]}, "definitions": "The barrier for holes is the channel's valence edge less the insulator's, and that for electrons is the insulator's conduction edge less the channel's. By our own rule, the glass's valence edge passes over one filled level for every 20 anions, which in oxides usually puts it 0.2 to 0.7 eV under the highest, and with nitrogen can put it further. Its conduction edge passes over up to as many empty levels that are spread over fewer than ten atoms.", "run_times": ["r²SCAN and HSE06 on the channel's crystal (8 atoms): 8 s on 16 vCPUs (Intel Xeon).", "melt, quench and vibrations of the glass with PET-MAD, 6 runs (105 atoms): 1,625 to 1,738 s each on 4 vCPUs (AMD EPYC).", "r²SCAN relaxation of the glass in the DFT code, 6 runs (105 atoms): 248 to 1,075 s each on 16 vCPUs (AMD EPYC, Intel Xeon).", "levels of the glass in the DFT code, once with HSE06 and twice with dielectric-dependent PBE0, 6 runs (105 atoms): 567 to 941 s each on 16 vCPUs (AMD EPYC).", "melt and quench of the insulator on the channel with PET-MAD, 10 runs (278 atoms): 1,010 to 2,193 s each on 16 vCPUs (AMD EPYC, Intel Xeon).", "r²SCAN relaxation of the stack in the DFT code, 10 runs (374 atoms): 303 to 658 s each on 16 vCPUs (AMD EPYC, Intel Xeon)."]}